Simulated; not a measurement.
{"formula": "AgMn3O8", "space_group": "C2/m", "property": "magnetocrystalline anisotropy and orbital moments", "method": {"name": "r²SCAN with spin–orbit coupling, by second variation with a local stand-in for r²SCAN's exchange–correlation kernel in the spins' response", "program": "dft", "known_error": "On 20 ferromagnetic metals in our tests, given their measured structures and orders, it had the measured easy direction for 15 and the anisotropy constant within a factor of two for 10, but another order can reverse its sign."}, "notes": ["These values belong to the calculated collinear order, which may well not be the real one, and another order would have others.", "The finest k-mesh has 2,560 points, with 91 empty bands and a smearing of 0.1 eV.", "An element's sites are numbered as they come in the structure.", "The remaining notes are on the crystal's structure and ground state.", "r²SCAN+U can choose the wrong magnetic order, or give one to a crystal that really has none."], "caution": "The crystal's structure or ground state is in some doubt; see the notes after the results.", "structure": {"cell": {"a": 8.058, "b": 5.51, "c": 6.746, "beta": 91.73}, "sites": [["Ag", "2a", 0, 0, 0], ["Mn", "2c", 0, 0, 0.5], ["Mn", "4i", 0.36, 0, 0.2759], ["O", "4i", 0.2314, 0, 0.4681], ["O", "4i", 0.2563, 0, 0.0643], ["O", "8j", 0.0254, 0.2405, 0.7065]], "relaxed_in": "r²SCAN+U (U = 1.7 eV on Mn)", "starting_structure": "a guess, made by putting other elements into another crystal's structure, and relaxing or resizing it with learned potentials"}, "values": {"anisotropy_constant_MJ_per_m3": null}, "ground_state": {"method": "r²SCAN+U", "program": "dft", "energy_above_hull_meV_per_atom": 238, "magnetic_order": "ferrimagnetic", "kind_of_order_is_decided_in_this_method": false}, "notes_on_the_results": {"notes": ["None of the figures below is given as a value, since it is an oxide or a halide that comes out as a metal, which is often false and then spoils the anisotropy.", "Spin–orbit coupling is added to the collinear state by second variation. In r²SCAN the spin moments within atomic spheres are Ag −0.25, Mn1 2.76, Mn2 1.27, O1 0.08, O3 −0.05 μB. This calculation leaves out the U, so its moments and gap differ from the ground state's. The net spin moment gives μ₀M = 0.47 T.", "The easiest direction comes out as [−0.31 0 1]. Spins along [1 0 0.47] cost 0.088 meV per magnetic atom more, and along b, the hardest, 0.150. The barrier between the first two is K = 0.282 MJ/m³, to within about 0.004 from the k-points and their smearing.", "Orbital moments within atomic spheres, in second variation, with the spins along [−0.31 0 1] and then along [1 0 0.47], and positive where parallel to the atom's spin: Ag 0.053 and 0.013; Mn1 −0.014 and −0.013; Mn2 −0.018 and −0.017; O1 −0.001 and 0.003; O2 −0.004 and 0.000 μB.", "The remaining notes are on the crystal's structure and ground state.", "The magnetic order is undecided, since the lowest states are too close to rank with confidence.", "The gap depends on the order: in r²SCAN+U and on the same k-points, another state, with opposed spins and no net moment, has a gap of 0.21 eV.", "The crystal comes out as a metal with its U, which suits insulators: a U favours moments, and an order of charges or orbitals that would open a gap can be missed."]}, "run_times": {"this_property": ["r²SCAN single point with force-theorem magnetic anisotropy, 2 runs (12 atoms, 320 k-points, spin-polarised): 79 s and 2.4 min (2,560-point k-mesh for the non-self-consistent bands) on 16 vCPUs (AMD EPYC).", "pymatgen, Ewald sums of magnetic dipoles: 1 s on 4 vCPUs (AMD EPYC).", "Together these used 60 vCPU-minutes."]}}